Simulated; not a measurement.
{"property": "core-level binding energies and their shifts (XPS)", "surface": "bare monoclinic ZrO₂(-111)", "species": "MoOCl4 (tetrachlorooxomolybdenum), adsorbed whole. Its Mo is bonded to 1 O of the surface; 2 of its Cl are each bonded to 1 Zr of the surface.", "structure_from": "r²SCAN+rVV10 in our DFT code relaxed it, after a search with a learned potential. It's the lowest structure found in which the adsorbate stays whole, and its reactions, which may lead lower, weren't searched for. In that functional it lies at -3.04 eV from the clean slab and the free adsorbate.", "series": ["Core levels after adsorption of compounds of Mo on bare monoclinic ZrO₂(-111), changing the ligands", "Core levels after adsorption of MoOCl4 on bare oxides, changing the oxide"], "slab": "The slab was cut from the bulk crystal, with 3 trilayers, of which the lowest is held. Its back is bare and relaxed. Here its cell has 73 O, 36 Zr, Mo and 4 Cl in all, on 1.33 nm², which makes 0.75 of the added species per nm².", "definition": "A binding energy is the energy that takes one electron out of that atom's core shell, with the other electrons relaxed and the nuclei held, as in the main line of an X-ray photoelectron spectrum (XPS). It counts from the clean face's vacuum level, with the substrate's own lines held where they are on the clean face, as spectra are aligned in practice. A measured spectrum counts from the sample's Fermi level, and so lies several eV lower, so it's the distances between the lines here, the substrate's included, that compare with one. A shift is this line less the other, so that a positive one is a higher binding energy. Its initial-state part is the change in the depth of the shell's Kohn–Sham level without a hole, and its final-state part is the rest, which is negative where the hole is better screened. Satellites, multiplets and vibrations are left out.", "method": "Plane-wave PAW DFT in VASP 6.6.1, in r²SCAN, HSE06 and PBEsol, all on that one structure, with a cutoff of 450 eV, real-space projectors, Gaussian smearing of 0.05 eV, the Γ point, and the Coulomb kernel cut off across the vacuum. The PAW files are O, Zr_sv, Mo_sv and Cl_GW. Each energy is the difference of two self-consistent total energies, with and without the hole (ΔSCF). The hole is spherical and has no spin, and the rest of the core is frozen. The runs have no spin. The electron leaves the slab. Our own classical correction turns the thin slab, with a hole in every cell, into a thick solid with one hole. It treats the hole as a charge in a layered dielectric (after Komsa and Pasquarello, Phys. Rev. Lett. 110, 095505, 2013), whose permittivity is the slab's own answer to a field in r²SCAN. With a hole the bands' fillings are held, with few or no empty bands, so VASP's warnings of too few bands and of their order are expected. The energy is minimised until a step gains under 3 meV, or for at most 16 steps (twice, if those still gain over 30), in PBEsol from the ground state's orbitals, and then in each other functional from the last one's. That aims at the state which grows out of the ground state, though where the hole pulls an empty level down, electrons can drift into it. Charges are Bader's, from critic2, and count the hole's own. They're only a rough guide to a shift, since a hole makes its atom's basin swell, and the border between two atoms of one element moves easily. So a species' gain of Bader electrons overstates what the hole draws from the slab, most of all where its atom is bonded to the surface. A bond here is a distance within about 0.4 Å of the sum of two covalent radii.", "scale": "", "known_errors": "Our lab check was on OH, water and small molecules on oxides, half of them on TiO₂. r²SCAN missed 14 measured shifts between two lines of one element in one sample by 0.30 eV on average, or 11% of their mean size (HSE06 by 0.31 eV and PBEsol by 0.29 eV), and by 1.1 at most, and had the right sign in 14 of the 14 of 0.2 eV or more. It missed 4 distances between lines of unlike elements by 0.34 eV on average, or 0.16% (HSE06 by 0.26 eV and PBEsol by 0.53 eV), and by 0.5 at most. That met our own marks. It had no case like this one, with such a species on this sort of substrate, so these values' errors may be larger. A transition metal's own line in a compound is less sure: r²SCAN missed 6 measured shifts of Ti, Cr, Fe and Co between gases by 0.45 eV on average, or 18% (HSE06 by 0.30 eV). The scale of Mo and Zr is set in a metallic crystal, and carries over to other materials less well. On such scales r²SCAN's binding energies of gases were off from measurements by -0.1 to +0.1 eV for Sn, -1.2 to -0.3 eV for Ti, -1.1 to -0.3 eV for Cr, +0.3 to +0.4 eV for Fe and +0.2 to +0.9 eV for Co (at most 0.3%), and no other element was tested. A distance between such a line and another element's has that error too, and shifts between like compounds should be surer. On the molecules by which we chose the PAW files, r²SCAN's shifts differed on average from those of all-electron PySCF, whose whole core relaxes, by 0.17 eV for Mo (3%; 4 molecules; 0.04 eV in the final-state part alone), 0.09 eV for Cl (3%; 7 molecules; 0.03 eV in the final-state part alone), 0.03 eV for O (2%; 8 molecules; 0.05 eV in the final-state part alone) and 0.05 eV for Zr (2%; 4 molecules; 0.05 eV in the final-state part alone). In tests on a few insulators and semiconductors, a line moved by 0.03 eV on average and 0.16 at most with the holes twice as far apart, at the same coverage (21 holes, in PBEsol); by 0.03 eV on average and 0.10 at most with a thicker slab (9 holes, in PBEsol); by 0.01 eV on average and 0.08 at most with a finer k-mesh (15 holes, in PBEsol); by 0.03 eV on average and 0.13 at most with a cutoff of 600 eV and exact projectors (9 holes, in r²SCAN). Between our thin slabs of one compound, the distance of the substrate's own lines from each other varies by up to about 0.4 eV (0.7 in SrTiO₃). No shift of a surface species from a free molecule was checked against measurements, and such a one also has the error of the face's vacuum level. The lines are for this coverage, and include the field of the species in the other cells. In three PBEsol tests outside metals, a quarter of the coverage moved a line by 0.14 to 0.37 eV, or 14 to 27% of the species' change to the vacuum level. A line also depends on its structure: bonds 0.02 Å shorter moved one molecule's Hf 4f by 0.22 eV.", "doubts_on_the_structure": ["It counts as whole, but has 1 Mo–Cl bond stretched by over 18%, and so has gone part of the way to a reaction."], "substrate": {"about": "Its own lines are of a hole on one atom near the clean slab's middle, which is only 4 Å under its outermost atoms, moved by their initial-state shifts to the mean of that element's atoms there.", "binding_energy_eV": {"Zr 3d5/2": {"r²SCAN": 186.73, "HSE06": 186.76, "PBEsol": 186.43}, "O 1s": {"r²SCAN": 535.15, "HSE06": 535.18, "PBEsol": 535.34}}, "standard_deviation_of_those_atoms'_levels_in_r²SCAN_eV": {"Zr": 0.09, "O": 0.29}, "electronic_permittivity_in_the_slab's_middle_in_r²SCAN": 4.9, "change_of_the_vacuum_level_from_the_clean_face's_in_r²SCAN_eV": 0.81}, "lines": [{"line": "Mo 3d5/2", "atom": "Mo1", "which_is": "Mo in MoOCl4, bonded to O and 4 Cl, and to O of the surface", "atoms_like_it_with_itself": 1, "bond_lengths_ang": {"O": [1.66], "Cl": [2.28, 2.29, 2.59, 2.7], "surface O": [1.83]}, "height_over_the_clean_face's_outermost_heavy_atom_ang": 1.9, "doubt": "Its energy was slow to settle, probably as electrons drifted into a level that the hole pulls down. So every functional's value may include some or all of that transfer, and a measured line may be split, or lie higher. The functionals differ by over 1 eV, which is far more than usual.", "binding_energy_eV": {"r²SCAN": 237.74, "HSE06": 238.6, "PBEsol": 237.19}, "shifts": [{"from": "free MoOCl4's Mo bonded to O and 4 Cl", "eV": {"r²SCAN": -2.34, "HSE06": -2.18, "PBEsol": -2.34}, "initial-state_part_in_r²SCAN_eV": -0.88, "final-state_part_in_r²SCAN_eV": -1.46}], "in_r²SCAN": {"bader_charge_without_and_with_the_hole_e": [2.5, 2.13], "species'_gain_of_bader_electrons_with_the_hole": 0.5, "correction_for_the_hole's_images_already_included_eV": 2.57}}, {"line": "Cl 2p3/2", "atom": "Cl2", "which_is": "Cl in MoOCl4, bonded to Mo, and to Zr of the surface", "atoms_like_it_with_itself": 1, "bond_lengths_ang": {"Mo": [2.7], "surface Zr": [2.56]}, "height_over_the_clean_face's_outermost_heavy_atom_ang": 1.7, "binding_energy_eV": {"r²SCAN": 203.23, "HSE06": 203.3, "PBEsol": 203.29}, "shifts": [{"from": "free MoOCl4's Cl bonded to Mo", "eV": {"r²SCAN": -2.56, "HSE06": -2.54, "PBEsol": -2.52}, "initial-state_part_in_r²SCAN_eV": -1.7, "final-state_part_in_r²SCAN_eV": -0.86}], "in_r²SCAN": {"bader_charge_without_and_with_the_hole_e": [-0.66, 0.03], "species'_gain_of_bader_electrons_with_the_hole": 0.2, "correction_for_the_hole's_images_already_included_eV": 2.57}}, {"line": "Cl 2p3/2", "atom": "Cl3", "which_is": "Cl in MoOCl4, bonded to Mo, and to Zr of the surface", "atoms_like_it_with_itself": 1, "bond_lengths_ang": {"Mo": [2.59], "surface Zr": [2.68]}, "height_over_the_clean_face's_outermost_heavy_atom_ang": 1.3, "binding_energy_eV": {"r²SCAN": 203.57, "HSE06": 203.63, "PBEsol": 203.6}, "shifts": [{"from": "free MoOCl4's Cl bonded to Mo", "eV": {"r²SCAN": -2.22, "HSE06": -2.21, "PBEsol": -2.21}, "initial-state_part_in_r²SCAN_eV": -1.28, "final-state_part_in_r²SCAN_eV": -0.94}], "in_r²SCAN": {"bader_charge_without_and_with_the_hole_e": [-0.64, 0.02], "species'_gain_of_bader_electrons_with_the_hole": 0.19, "correction_for_the_hole's_images_already_included_eV": 2.56}}, {"line": "O 1s", "atom": "O4", "which_is": "O in MoOCl4, bonded to Mo", "atoms_like_it_with_itself": 1, "bond_lengths_ang": {"Mo": [1.66]}, "height_over_the_clean_face's_outermost_heavy_atom_ang": 2.0, "binding_energy_eV": {"r²SCAN": 536.6, "HSE06": 536.79, "PBEsol": 536.6}, "shifts": [{"from": "the substrate's own line", "eV": {"r²SCAN": 1.45, "HSE06": 1.61, "PBEsol": 1.26}, "initial-state_part_in_r²SCAN_eV": 1.79, "final-state_part_in_r²SCAN_eV": -0.34}, {"from": "free MoOCl4's O bonded to Mo", "eV": {"r²SCAN": -2.52, "HSE06": -2.44, "PBEsol": -2.52}, "initial-state_part_in_r²SCAN_eV": -1.18, "final-state_part_in_r²SCAN_eV": -1.34}], "in_r²SCAN": {"bader_charge_without_and_with_the_hole_e": [-0.69, -0.5], "species'_gain_of_bader_electrons_with_the_hole": 0.3, "correction_for_the_hole's_images_already_included_eV": 2.63}}, {"line": "Cl 2p3/2", "atom": "Cl5", "which_is": "Cl in MoOCl4, bonded to Mo", "atoms_like_it_with_itself": 1, "bond_lengths_ang": {"Mo": [2.29]}, "height_over_the_clean_face's_outermost_heavy_atom_ang": 4.0, "doubt": "Its energy was slow to settle, probably as electrons drifted into a level that the hole pulls down. So every functional's value may include some or all of that transfer, and a measured line may be split, or lie higher. ", "binding_energy_eV": {"r²SCAN": 203.58, "HSE06": 203.7, "PBEsol": 203.62}, "shifts": [{"from": "free MoOCl4's Cl bonded to Mo", "eV": {"r²SCAN": -2.21, "HSE06": -2.14, "PBEsol": -2.19}, "initial-state_part_in_r²SCAN_eV": -1.04, "final-state_part_in_r²SCAN_eV": -1.17}], "in_r²SCAN": {"bader_charge_without_and_with_the_hole_e": [-0.44, 0.12], "species'_gain_of_bader_electrons_with_the_hole": 0.31, "correction_for_the_hole's_images_already_included_eV": 2.76}}, {"line": "Cl 2p3/2", "atom": "Cl6", "which_is": "Cl in MoOCl4, bonded to Mo", "atoms_like_it_with_itself": 1, "bond_lengths_ang": {"Mo": [2.28]}, "height_over_the_clean_face's_outermost_heavy_atom_ang": 2.5, "binding_energy_eV": {"r²SCAN": 204.09, "HSE06": 204.17, "PBEsol": 204.08}, "shifts": [{"from": "free MoOCl4's Cl bonded to Mo", "eV": {"r²SCAN": -1.7, "HSE06": -1.67, "PBEsol": -1.73}, "initial-state_part_in_r²SCAN_eV": -0.64, "final-state_part_in_r²SCAN_eV": -1.06}], "in_r²SCAN": {"bader_charge_without_and_with_the_hole_e": [-0.45, 0.11], "species'_gain_of_bader_electrons_with_the_hole": 0.23, "correction_for_the_hole's_images_already_included_eV": 2.68}}, {"line": "Zr 3d5/2", "atom": "Zr7", "which_is": "surface Zr bonded to 6 O, and to Cl of the species", "atoms_like_it_with_itself": 2, "bond_lengths_ang": {"O": [2.11, 2.13, 2.14, 2.14, 2.15, 2.23], "species Cl": [2.68]}, "height_over_the_clean_face's_outermost_heavy_atom_ang": -1.3, "binding_energy_eV": {"r²SCAN": 186.74, "HSE06": 186.79, "PBEsol": 186.41}, "shifts": [{"from": "the substrate's own line", "eV": {"r²SCAN": 0.01, "HSE06": 0.03, "PBEsol": -0.01}, "initial-state_part_in_r²SCAN_eV": 0.04, "final-state_part_in_r²SCAN_eV": -0.03}], "in_r²SCAN": {"bader_charge_without_and_with_the_hole_e": [2.63, 2.66], "range_of_the_like_atoms'_initial-state_shifts_from_this_one_eV": [0.0, 0.06], "correction_for_the_hole's_images_already_included_eV": 2.29}}, {"line": "O 1s", "atom": "O8", "which_is": "surface O bonded to 2 Zr, and to Mo of the species", "atoms_like_it_with_itself": 1, "bond_lengths_ang": {"Zr": [2.21, 2.35], "species Mo": [1.83]}, "height_over_the_clean_face's_outermost_heavy_atom_ang": 0.1, "binding_energy_eV": {"r²SCAN": 536.01, "HSE06": 536.05, "PBEsol": 536.12}, "shifts": [{"from": "the substrate's own line", "eV": {"r²SCAN": 0.86, "HSE06": 0.88, "PBEsol": 0.78}, "initial-state_part_in_r²SCAN_eV": 1.05, "final-state_part_in_r²SCAN_eV": -0.19}], "in_r²SCAN": {"bader_charge_without_and_with_the_hole_e": [-1.1, -0.74], "correction_for_the_hole's_images_already_included_eV": 2.57}}], "agreement_of_the_functionals": {"shifts_whose_sign_they_agree_on": 8, "shifts_whose_sign_they_disagree_on": 0, "other_shifts_within_0.1_eV_of_zero_in_one_or_more": 1, "their_mean_span": "0.10 eV, or 6% of the shifts' mean size"}, "clean_face's_top_atoms'_binding_energies_in_r²SCAN_eV": ["O bonded to 2 Zr, 0.0 Å deep: 534.21", "Zr bonded to 6 O, 1.4 Å deep: 186.75", "O bonded to 3 Zr, 0.4 Å deep: 534.88", "Zr bonded to 7 O, 1.4 Å deep: 186.50", "O bonded to 4 Zr, 2.1 Å deep: 535.05", "O bonded to 3 Zr, 0.9 Å deep: 534.73", "O bonded to 3 Zr, 2.5 Å deep: 534.99"], "structure": {"about": "In Å, with z along the outward normal. The atoms with lines are numbered, and the rest of the species and the slab's nearest atoms follow.", "cell_ang": [[11.97, 0.0, 0.0], [-4.981, 11.115, 0.0], [0.0, 0.0, 23.0]], "atoms": ["Mo1 0.00 0.00 0.00", "Cl2 -2.58 0.77 -0.24", "Cl3 0.56 2.46 -0.60", "O4 1.64 -0.29 0.08", "Cl5 -0.33 0.91 2.07", "Cl6 -0.76 -2.08 0.55", "Zr7 1.01 2.78 -3.22", "O8 -0.37 -0.17 -1.79", "O -1.00 2.19 -3.14", "O 1.44 0.79 -3.85", "O 2.21 4.36 -4.02", "O -0.13 4.58 -3.02", "O 3.02 2.37 -2.55", "Zr 0.54 -1.21 -3.51", "O 0.65 2.74 -5.42", "Zr -2.33 0.67 -2.78", "O -1.28 -0.34 -4.30", "O 2.32 -1.25 -2.42", "O -0.72 -2.75 -2.93", "O -3.38 2.57 -2.44", "O -3.39 -1.34 -2.50", "Zr 1.80 0.92 -5.95", "Zr -2.15 4.06 -3.11", "Zr 1.95 4.35 -6.18", "Zr 1.11 6.26 -3.34", "Zr 4.12 4.31 -2.82", "Zr 3.53 0.35 -3.07", "O 3.10 2.48 -6.12"]}, "run_times": ["the ground state of a slab in VASP, in PBEsol and then r²SCAN and then HSE06, with its answer to a field (114 atoms): 3,141 s on 16 vCPUs (AMD EPYC).", "a core hole of a slab in VASP, in PBEsol and then r²SCAN and then HSE06, 8 runs (114 atoms): 1,544 to 3,685 s each on 16 vCPUs (AMD EPYC)."]}